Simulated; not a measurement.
{"series": "A free film of θ (C2/m) Al2O3 with (100) faces, 6 layers of cations thick, in a 2×1 cell, at its crystal's own lattice, with n × (NH3 taken up) on each face of the cell", "what_changes": "the number n", "about": "These values are gathered from the members' own records, and the series may have further members that aren't given here. A pair of members is compared in the methods that have both. The methods disagree on it if two put it in opposite orders, each by more than any stated margin, and it's otherwise too close to tell if one is within that margin. Signs are counted likewise. A percentage is null where the mean size is within the margin. Agreement between methods doesn't show that they're right.", "quantities": [{"quantity": "the mean surface energy of its two faces, against free NH3 at 0 K, in J/m²", "methods_and_checks": ["Single points, in VASP unless another code is named, on r²SCAN+rVV10 structures that the learned potential PET-MAD searched, at 0 K with static nuclei. One-shot HSE06 is HSE06's energy and levels on r²SCAN+rVV10's orbitals, without self-consistency. r²SCAN+rVV10's adsorption energies of water, with no vibrations, against 10 heats measured on oxides' powders: 39% off on average (our mark is 25%), and 10 are too large in size; the changes between them are 59% off (mark 50%), and 26 of 33 go the right way. This missed our marks. r²SCAN+rVV10's adsorption energies of water and ammonia, with no vibrations, against 6 from thermal desorption off single faces of TiO2 and MgO: 24% off on average (our mark is 25%), and 5 are too large in size; the changes between them are 40% off (mark 50%), and 6 of 6 go the right way. This met our marks. r²SCAN+rVV10's surface energies with water, against 7 measured on powders: 62% off on average (our mark is 25%), and 0 are too large in size; the changes between them are 92% off (mark 50%), and 13 of 17 go the right way. This missed our marks. A search with twice the effort, from another seed, found a lower form, by over 0.02 J/m², in 3 of 34 films with an ending or moved ions that keep their phase. The largest gain was 0.09 J/m², or 8% of their mean surface energy. The records give the forms so found, but a film with no such start may have missed as much."], "members": [{"member": "n = 1", "note": "The first empty level of the film lies so near the vacuum's that it may be a state of the vacuum.", "r²SCAN+rVV10": 0.521, "r²SCAN": 0.384, "PBEsol": 0.319, "LDA": 0.368, "one-shot HSE06": 0.329}, {"member": "n = 2", "note": "Some of its molecules are on no cation, and its levels depend on how those are turned, so they aren't compared.", "r²SCAN+rVV10": 0.26, "r²SCAN": 0.187, "PBEsol": 0.122, "LDA": 0.064, "one-shot HSE06": 0.192}], "agreement": {"margin": 0.02, "all methods": {"on_each_member's_sign": {"agree": 2, "disagree": 0}, "on_each_pair's_order": {"agree": 1, "disagree": 0}}, "r²SCAN against r²SCAN+rVV10": {"on_each_member's_sign": {"agree": 2, "disagree": 0}, "on_each_pair's_order": {"agree": 1, "disagree": 0}, "mean_difference": -0.105, "mean_absolute_difference_as_percent_of_the_mean_size": 26.9, "mean_absolute_difference_in_changes_between_members_as_percent_of_their_mean_size": 24.5}, "PBEsol against r²SCAN+rVV10": {"on_each_member's_sign": {"agree": 2, "disagree": 0}, "on_each_pair's_order": {"agree": 1, "disagree": 0}, "mean_difference": -0.17, "mean_absolute_difference_as_percent_of_the_mean_size": 43.5, "mean_absolute_difference_in_changes_between_members_as_percent_of_their_mean_size": 24.5}, "LDA against r²SCAN+rVV10": {"on_each_member's_sign": {"agree": 2, "disagree": 0}, "on_each_pair's_order": {"agree": 1, "disagree": 0}, "mean_difference": -0.175, "mean_absolute_difference_as_percent_of_the_mean_size": 44.7, "mean_absolute_difference_in_changes_between_members_as_percent_of_their_mean_size": 16.5}, "one-shot HSE06 against r²SCAN+rVV10": {"on_each_member's_sign": {"agree": 2, "disagree": 0}, "on_each_pair's_order": {"agree": 1, "disagree": 0}, "mean_difference": -0.13, "mean_absolute_difference_as_percent_of_the_mean_size": 33.3, "mean_absolute_difference_in_changes_between_members_as_percent_of_their_mean_size": 47.5}}}, {"quantity": "the film's energy over the compound's usual crystal, against free NH3 at 0 K, in meV per cation", "methods_and_checks": ["Single points, in VASP unless another code is named, on r²SCAN+rVV10 structures that the learned potential PET-MAD searched, at 0 K with static nuclei. One-shot HSE06 is HSE06's energy and levels on r²SCAN+rVV10's orbitals, without self-consistency. r²SCAN+rVV10's adsorption energies of water, with no vibrations, against 10 heats measured on oxides' powders: 39% off on average (our mark is 25%), and 10 are too large in size; the changes between them are 59% off (mark 50%), and 26 of 33 go the right way. This missed our marks. r²SCAN+rVV10's adsorption energies of water and ammonia, with no vibrations, against 6 from thermal desorption off single faces of TiO2 and MgO: 24% off on average (our mark is 25%), and 5 are too large in size; the changes between them are 40% off (mark 50%), and 6 of 6 go the right way. This met our marks. r²SCAN+rVV10's surface energies with water, against 7 measured on powders: 62% off on average (our mark is 25%), and 0 are too large in size; the changes between them are 92% off (mark 50%), and 13 of 17 go the right way. This missed our marks. A search with twice the effort, from another seed, found a lower form, by over 0.02 J/m², in 3 of 34 films with an ending or moved ions that keep their phase. The largest gain was 0.09 J/m², or 8% of their mean surface energy. The records give the forms so found, but a film with no such start may have missed as much."], "members": [{"member": "n = 1", "note": "The first empty level of the film lies so near the vacuum's that it may be a state of the vacuum.", "r²SCAN+rVV10": 165.2, "r²SCAN": 119.7, "PBEsol": 148.7, "LDA": 190.2, "one-shot HSE06": 100.9}, {"member": "n = 2", "note": "Some of its molecules are on no cation, and its levels depend on how those are turned, so they aren't compared.", "r²SCAN+rVV10": 121.0, "r²SCAN": 86.4, "PBEsol": 115.3, "LDA": 138.6, "one-shot HSE06": 77.7}], "agreement": {"margin": 3.0, "all methods": {"on_each_member's_sign": {"agree": 2, "disagree": 0}, "on_each_pair's_order": {"agree": 1, "disagree": 0}}, "r²SCAN against r²SCAN+rVV10": {"on_each_member's_sign": {"agree": 2, "disagree": 0}, "on_each_pair's_order": {"agree": 1, "disagree": 0}, "mean_difference": -40.0, "mean_absolute_difference_as_percent_of_the_mean_size": 28.0, "mean_absolute_difference_in_changes_between_members_as_percent_of_their_mean_size": 24.7}, "PBEsol against r²SCAN+rVV10": {"on_each_member's_sign": {"agree": 2, "disagree": 0}, "on_each_pair's_order": {"agree": 1, "disagree": 0}, "mean_difference": -11.1, "mean_absolute_difference_as_percent_of_the_mean_size": 7.8, "mean_absolute_difference_in_changes_between_members_as_percent_of_their_mean_size": 24.4}, "LDA against r²SCAN+rVV10": {"on_each_member's_sign": {"agree": 2, "disagree": 0}, "on_each_pair's_order": {"agree": 1, "disagree": 0}, "mean_difference": 21.3, "mean_absolute_difference_as_percent_of_the_mean_size": 14.9, "mean_absolute_difference_in_changes_between_members_as_percent_of_their_mean_size": 16.7}, "one-shot HSE06 against r²SCAN+rVV10": {"on_each_member's_sign": {"agree": 2, "disagree": 0}, "on_each_pair's_order": {"agree": 1, "disagree": 0}, "mean_difference": -53.8, "mean_absolute_difference_as_percent_of_the_mean_size": 37.6, "mean_absolute_difference_in_changes_between_members_as_percent_of_their_mean_size": 47.5}}}, {"quantity": "the energy of the change from the bare film, against free NH3 at 0 K, in eV for each (NH3 taken up)", "methods_and_checks": ["Single points, in VASP unless another code is named, on r²SCAN+rVV10 structures that the learned potential PET-MAD searched, at 0 K with static nuclei. One-shot HSE06 is HSE06's energy and levels on r²SCAN+rVV10's orbitals, without self-consistency. r²SCAN+rVV10's adsorption energies of water, with no vibrations, against 10 heats measured on oxides' powders: 39% off on average (our mark is 25%), and 10 are too large in size; the changes between them are 59% off (mark 50%), and 26 of 33 go the right way. This missed our marks. r²SCAN+rVV10's adsorption energies of water and ammonia, with no vibrations, against 6 from thermal desorption off single faces of TiO2 and MgO: 24% off on average (our mark is 25%), and 5 are too large in size; the changes between them are 40% off (mark 50%), and 6 of 6 go the right way. This met our marks. r²SCAN+rVV10's surface energies with water, against 7 measured on powders: 62% off on average (our mark is 25%), and 0 are too large in size; the changes between them are 92% off (mark 50%), and 13 of 17 go the right way. This missed our marks. A search with twice the effort, from another seed, found a lower form, by over 0.02 J/m², in 3 of 34 films with an ending or moved ions that keep their phase. The largest gain was 0.09 J/m², or 8% of their mean surface energy. The records give the forms so found, but a film with no such start may have missed as much."], "members": [{"member": "n = 1", "note": "The first empty level of the film lies so near the vacuum's that it may be a state of the vacuum.", "r²SCAN+rVV10": -0.97, "r²SCAN": -0.839, "PBEsol": -0.837, "LDA": -1.108, "one-shot HSE06": -0.705}, {"member": "n = 2", "note": "Some of its molecules are on no cation, and its levels depend on how those are turned, so they aren't compared.", "r²SCAN+rVV10": -0.751, "r²SCAN": -0.62, "PBEsol": -0.619, "LDA": -0.864, "one-shot HSE06": -0.492}], "agreement": {"margin": 0.03, "all methods": {"on_each_member's_sign": {"agree": 2, "disagree": 0}, "on_each_pair's_order": {"agree": 1, "disagree": 0}}, "r²SCAN against r²SCAN+rVV10": {"on_each_member's_sign": {"agree": 2, "disagree": 0}, "on_each_pair's_order": {"agree": 1, "disagree": 0}, "mean_difference": 0.131, "mean_absolute_difference_as_percent_of_the_mean_size": 15.2, "mean_absolute_difference_in_changes_between_members_as_percent_of_their_mean_size": 0.0}, "PBEsol against r²SCAN+rVV10": {"on_each_member's_sign": {"agree": 2, "disagree": 0}, "on_each_pair's_order": {"agree": 1, "disagree": 0}, "mean_difference": 0.133, "mean_absolute_difference_as_percent_of_the_mean_size": 15.4, "mean_absolute_difference_in_changes_between_members_as_percent_of_their_mean_size": 0.5}, "LDA against r²SCAN+rVV10": {"on_each_member's_sign": {"agree": 2, "disagree": 0}, "on_each_pair's_order": {"agree": 1, "disagree": 0}, "mean_difference": -0.126, "mean_absolute_difference_as_percent_of_the_mean_size": 14.6, "mean_absolute_difference_in_changes_between_members_as_percent_of_their_mean_size": 11.4}, "one-shot HSE06 against r²SCAN+rVV10": {"on_each_member's_sign": {"agree": 2, "disagree": 0}, "on_each_pair's_order": {"agree": 1, "disagree": 0}, "mean_difference": 0.262, "mean_absolute_difference_as_percent_of_the_mean_size": 30.4, "mean_absolute_difference_in_changes_between_members_as_percent_of_their_mean_size": 2.7}}}, {"quantity": "the mean surface stress, in N/m", "methods_and_checks": ["Single points, in VASP unless another code is named, on r²SCAN+rVV10 structures that the learned potential PET-MAD searched, at 0 K with static nuclei. One-shot HSE06 is HSE06's energy and levels on r²SCAN+rVV10's orbitals, without self-consistency. It hasn't been checked against measurements. A search with twice the effort, from another seed, found a lower form, by over 0.02 J/m², in 3 of 34 films with an ending or moved ions that keep their phase. The largest gain was 0.09 J/m², or 8% of their mean surface energy. The records give the forms so found, but a film with no such start may have missed as much."], "members": [{"member": "n = 1", "note": "The first empty level of the film lies so near the vacuum's that it may be a state of the vacuum.", "r²SCAN+rVV10": 2.3}, {"member": "n = 2", "note": "Some of its molecules are on no cation, and its levels depend on how those are turned, so they aren't compared.", "r²SCAN+rVV10": 2.73}]}]}